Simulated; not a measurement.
{"formula": "Na3LaU2S6", "space_group": "C2/m", "property": "band gap", "method": {"name": "HSE06, without phonons or spin–orbit coupling", "program": "dft", "known_error": "We have no test on such magnets, and in our tests on four magnetic dioxides of actinides HSE06 missed the measured gap by 0.3 eV on average."}, "notes": ["The least direct gap is taken within one spin.", "HSE06 with spin–orbit coupling isn't set up here for magnets.", "Spin–orbit coupling, which is left out, splits a partly filled f shell, and may change this gap markedly.", "Coordinates of k are in the reciprocal axes of the conventional cell.", "The remaining notes are on the crystal's structure and ground state.", "A partly filled 5f shell has several states in r²SCAN, and a calculation can end in one that is up to 0.1 eV per atom above the lowest, with another gap and another ranking of the magnetic orders.", "The ground state's moments on uranium are the spins alone, without the orbital moments that spin–orbit coupling brings. The real moments on uranium, and their order, may be quite different, or they may vanish.", "r²SCAN puts the filled 5f levels of uranium too high and the empty ones too low, so the real gap may be much wider than r²SCAN's.", "r²SCAN can choose the wrong magnetic order, or give one to a crystal that really has none."], "caution": "The crystal's structure or ground state is in some doubt; see the notes after the results.", "values": {"band_gap_eV": 0.58, "gap_type": "indirect", "valence_top_at": "Γ", "conduction_bottom_at": "zone-boundary point k = (0.5, 0.5, −0.5)", "least_direct_gap_eV": 0.77, "least_direct_gap_at": "zone-boundary point k = (0.5, 0.5, −0.5)", "band_gap_with_spin_orbit_eV": null}, "structure": {"cell": {"a": 7.17, "b": 12.418, "c": 7.053, "beta": 109.91}, "sites": [["Na", "2a", 0, 0, 0], ["Na", "4g", 0, 0.3337, 0], ["La", "2d", 0, 0.5, 0.5], ["U", "4h", 0, 0.1667, 0.5], ["S", "4i", 0.2374, 0, 0.7349], ["S", "8j", 0.2519, 0.1702, 0.2652]], "relaxed_in": "r²SCAN", "starting_structure": "a calculated one from the Alexandria database"}, "ground_state": {"method": "r²SCAN", "program": "dft", "energy_above_hull_meV_per_atom": 6, "band_gap_eV": 0.07, "band_gap_with_spin_orbit_eV": 0.0, "magnetic_order": "ferromagnetic", "kind_of_order_is_decided_in_this_method": false}, "notes_on_the_results": {"notes": ["Both edges belong to the majority spin.", "The remaining notes are on the crystal's structure and ground state.", "The magnetic order is undecided, since the lowest states are too close to rank with confidence.", "The magnetic order is in doubt, since the runs that ranked the orders may have filled the orbitals differently."]}, "run_times": {"this_property": ["HSE06 single point with band energies, 2 runs (12 atoms, 3×3×3 k-mesh, spin-polarised): 9.7 min (bands at 8 k-points) and 12 min (bands at 9 k-points) on 16 vCPUs (Intel Xeon).", "PBEsol+U single point, 2 runs (12 atoms, 8 k-points, spin-polarised): 18 s to 2.0 min each on 4 vCPUs (Intel Xeon).", "PBEsol+U search for the lowest filling of the orbitals (12 atoms, 8 k-points, spin-polarised, light settings): 2.3 min on 4 vCPUs (Intel Xeon).", "HSE06 single point with band energies, with its SCF unconverged, 2 runs (12 atoms, 3×3×3 k-mesh, bands at 9 k-points, spin-polarised): 1.9 to 4.4 min each on 16 vCPUs (Intel Xeon).", "Together these used 7.8 vCPU-hours."]}}